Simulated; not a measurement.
{"formula": "LiZnNbO4", "space_group": "P4_322", "property": "relaxed structure and ground state", "method": {"name": "r²SCAN0", "program": "dft", "in_general": "The crystal is relaxed with density functional theory in a plane-wave PAW code, using r²SCAN0, a hybrid of r²SCAN with a quarter of exact exchange, with spin. DFT starts from a learned potential's guess (PET-MAD or PET-OMat) where that lies near the starting structure, and from the starting structure too where the guess goes far. A few collinear magnetic orders are tried wherever a moment survives, and the relaxation keeps the starting symmetry unless such an order lowers it. All this is at 0 K, for perfectly ordered crystals, without zero-point energy, spin–orbit coupling, a Hubbard U or long-range dispersion forces. Here r²SCAN relaxes each crystal first and searches its magnetic orders. r²SCAN0 then relaxes it again on a coarser k-mesh, and its energy is corrected to the usual mesh by the change that r²SCAN shows between the two. In HSE06, where we tested it, that leaves an error of about 2 meV per atom in an insulator, and up to 20 in a metal. Where both functionals give a crystal no moments and a gap of over 0.15 eV, and r²SCAN shows that the coarser mesh displaces its structure, that is corrected in the same way."}, "values": {"volume_Å3_per_atom": 10.86, "density_g_per_cm3": 5.01, "formation_energy_eV_per_atom": -2.518, "band_gap_eV": 5.8, "least_direct_gap_eV": 5.96, "magnetic_order": "none"}, "structure": {"cell": {"a": 6.043, "c": 8.326}, "sites": [["Li", "4a", 0, 0.2154, 0], ["Zn", "4c", 0.2585, 0.2585, 0.625], ["Nb", "4b", 0.5, 0.2137, 0], ["O", "8d", 0.0178, 0.2642, 0.2533], ["O", "8d", 0.2664, 0.4815, 0.0166]], "relaxed_in": "r²SCAN0", "starting_structure": "a measured one from the Crystallography Open Database", "before_relaxation": {"space_group": "P4_322", "cell": {"a": 6.08, "c": 8.399}, "sites": [["Li", "4a", 0, 0.2254, 0], ["Zn", "4c", 0.2619, 0.2619, 0.625], ["Nb", "4b", 0.5, 0.2156, 0], ["O", "8d", 0.0186, 0.2637, 0.2549], ["O", "8d", 0.2679, 0.4794, 0.0172]]}}, "measured": ["Measured at an unlisted temperature: a = 6.080 Å and c = 8.399 Å (Marin et al., Journal of Solid State Chemistry 113, 413, 1994; COD 1544336). The relaxed volume is 2.1% smaller. In the measured cell, the relaxed fractional coordinates put every atom within 0.07 Å of its measured place."], "notes_on_the_results": {"notes": ["Relaxed LiZnNbO₄: space group P4_322, 28 atoms in the primitive cell, 10.86 Å³ per atom, 5.01 g/cm³", "Neighbours: Li has 6 O (2 at 1.99, 2 at 2.13 and 2 at 2.28 Å) [LiO₆ octahedron, uneven bonds, angles 79 to 106°]. Zn has 4 O (2 at 1.95 and 2 at 1.96 Å) [ZnO₄ tetrahedron]. Nb has 6 O (2 at 1.85, 2 at 1.97 and 2 at 2.15 Å) [NbO₆ octahedron, uneven bonds, angles 77 to 101°]. O1 has 1 Nb at 1.85 Å, 1 Zn at 1.95 Å and 2 Li at 1.99 and 2.13 Å. O2 has 1 Zn at 1.96 Å, 2 Nb at 1.97 and 2.15 Å and 1 Li at 2.28 Å. The shortest Li–Li distance is 2.78 Å, Li–Nb 2.99 Å, Nb–Nb 3.21 Å, Zn–Nb 3.37 Å, Li–Zn 3.42 Å and Zn–Zn 3.58 Å.", "Formation energy: −2.518 eV per atom, from bcc Li (space group Im-3m), hcp Zn (space group P6_3/mmc), bcc Nb (space group Im-3m) and O₂ molecules.", "Magnetism: no moments.", "r²SCAN had relaxed the crystal to 11.01 Å³ per atom.", "Band gap (r²SCAN0): 5.80 eV, indirect, from M to Γ. The least direct gap is 5.96 eV, at Γ. On this structure r²SCAN's gap is 3.51 eV, and its least direct gap is 3.67 eV."]}, "run_times": {"this_calculation": ["The learned potential PET-MAD, first guess at the structure, which DFT may not use (28 atoms): 12 s on 4 vCPUs (Intel Xeon).", "r²SCAN single point, 4 runs (28 atoms): from 7 s (18 k-points) to 20 s (150 k-points) on 4 vCPUs (AMD EPYC), summing to 63 s.", "r²SCAN relaxation (28 atoms, 36 k-points, 7 steps): 8 s on 16 vCPUs (AMD EPYC).", "r²SCAN0 relaxation (28 atoms, 18 k-points, 6 steps): 1.8 min on 16 vCPUs (Intel Xeon).", "r²SCAN single point with band energies, 2 runs (28 atoms, 36 k-points): 9 s (bands at 22 k-points) and 11 s (bands at 65 k-points) on 16 vCPUs.", "r²SCAN single point with band energies (28 atoms, 36 k-points, bands at 12 k-points): 12 s on 4 vCPUs (AMD EPYC).", "r²SCAN0 single point with band energies (28 atoms, 3×3×3 k-mesh, bands at 2 k-points): 44 s on 16 vCPUs (Intel Xeon).", "Together these used 53 vCPU-minutes."]}}